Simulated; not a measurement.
{"formula": "C10H8CdN2O2S2", "space_group": "P2_1/c", "property": "band gap", "method": {"name": "HSE06, without phonons or spin–orbit coupling, but for the values that name the coupling", "program": "dft", "known_error": "In our tests on 150 semiconductors to which it gave 1 to 4 eV, HSE06 missed the measured gap by 0.3 eV on average, and was up to about 1 eV too narrow in ionic ones."}, "structure": {"cell": {"a": 9.93, "b": 3.749, "c": 14.427, "beta": 101.24}, "sites": [["N", "4e", 0.1539, 0.0127, 0.3728], ["H", "4e", 0.0662, 0.7445, 0.7493], ["H", "4e", 0.2855, 0.6868, 0.1938], ["H", "4e", 0.4828, 0.2417, 0.4452], ["H", "4e", 0.5023, 0.5718, 0.799], ["Cd", "2a", 0, 0, 0], ["C", "4e", 0.162, 0.6441, 0.7893], ["C", "4e", 0.2669, 0.1571, 0.4312], ["C", "4e", 0.2846, 0.6779, 0.7601], ["C", "4e", 0.3926, 0.1265, 0.401], ["C", "4e", 0.4027, 0.543, 0.818], ["O", "4e", 0.0311, 0.0156, 0.3972], ["S", "4e", 0.2541, 0.1461, 0.0363]], "relaxed_in": "r²SCAN+rVV10", "starting_structure": "a measured one from the Crystallography Open Database"}, "values": {"band_gap_eV": 3.54, "gap_type": "direct", "valence_top_at": "Γ", "conduction_bottom_at": "Γ", "least_direct_gap_eV": 3.54, "band_gap_with_spin_orbit_eV": 3.54}, "ground_state": {"method": "r²SCAN+rVV10", "program": "dft", "energy_above_hull_meV_per_atom": 351, "band_gap_eV": 2.8, "magnetic_order": "none"}, "notes_on_the_results": {"notes": ["Spin–orbit coupling doesn't change the gap in r²SCAN on this structure, and so is taken not to change HSE06's."]}, "run_times": {"this_property": ["HSE06 single point with band energies (50 atoms, 18 k-points, bands at 6 k-points): 69 s on 16 vCPUs (AMD EPYC).", "r²SCAN single point (50 atoms, 18 k-points): 21 s on 4 vCPUs (AMD EPYC).", "r²SCAN single point (50 atoms, 72 k-points): 14 s on 16 vCPUs (AMD EPYC).", "r²SCAN single point with band energies, 2 runs (50 atoms, 18 k-points): 11 s (bands at 10 k-points) and 24 s (bands at 68 k-points) on 16 vCPUs (AMD EPYC).", "r²SCAN+SOC single point with band energies (50 atoms, 18 k-points, with a search for the band edges over many further k-points): 25 s on 16 vCPUs (AMD EPYC).", "Together these used 40 vCPU-minutes.", "Of these, the runs added for a study of the band edges with spin–orbit coupling (methods run: r²SCAN, r²SCAN+SOC) used 21 vCPU-minutes.", "A calculation may also rest on runs that weren't added for it."]}}